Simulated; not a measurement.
{"material": "amorphous La₀.₆Ta₀.₄O₁.₉ on GaN", "family": "amorphous insulators on GaN and silicon carbide", "design": {"channel": "GaN", "host": "La", "guest": "Ta", "share": 0.4, "nitrogen": 0}, "what": "one periodic stack of amorphous La₀.₆Ta₀.₄O₁.₉ and GaN(0001), with two interfaces", "formula": "Ga120La20Ta14H18N120O74", "method": "Quenched from the melt with the learned potential PET-MAD, and partly relaxed in r²SCAN with the channel's inner planes held. The barriers use this stack's line-up, HSE06 edges for the channel, and dielectric-dependent PBE0 edges for the vibrating glass. The channel is two mirrored halves, whose backs are capped with hydrogen and face each other across a gap.", "check_against_measurements": {"summary": "Barriers for holes were compared with 18 photoemission values from three groups, mostly of simple oxides on GaN. A change of insulator within one group's values was 0.63 eV off, against 1.03 eV for predicting no change, but among the metal oxides alone it was hardly better than predicting no change. Barriers for electrons failed the same check (1.6 eV off, no better than no change), and oxynitrides, the interface's own dipole and the other properties are unchecked.", "properties": {"barrier for holes": {"bar": "missed, with an error in a change of 0.63 eV, where 0.5 was allowed and predicting no change gives 1.03", "least_change_taken_as_resolved": "0.65 eV"}}, "failed": {"barrier for electrons": "an error in a change of 1.63 eV, against a bar of 0.50 and 1.60 for predicting no change"}}, "known_limit": "Against 12 measured cases on GaN and SiC, ten of this method's conduction edges were within about 0.8 eV, as often high as low. MgO's was about 3 eV too low, and that of an oxide of Al and Ti 1.5 eV too high. So a change in the barrier for electrons between insulators was no better than predicting none.", "caveats": ["By our own rule, a cell is partly crystallised if its cations' strongest Bragg peak is over half a perfect crystal's. Glassy ones have 0.15 to 0.4 of it, and some lie between.", "The hybrid's gaps of these glasses can miss those of real films by about 2 eV either way. Silica's is 9.9 eV against a measured 8.9 (Afanas'ev and Stesmans, 2000), and MgO's barriers on GaN are 2.3 eV for holes and 0.1 for electrons, against a measured 1.2 and 2.8 (Supardan and colleagues, 2019)."], "against_photoemission": "This very pair wasn't compared. In the check's La₂O₃ on GaN, the barrier for holes is 0.97 eV below one group's measured value. This design may miss by another amount.", "quench_ps": 13.8, "partly_crystallised": false, "strongest_bragg_peak_of_the_cations": 0.364, "barriers_ev": {"electrons": 1.294, "holes": 1.427}, "r2scan_gap_at_one_k_point_ev": 2.407, "largest_force_left_ev_angstrom": 0.139, "structure_from_learned_potential": {"lattice_angstrom": [[9.567, 5.524, 0.0], [-9.567, 5.524, 0.0], [0.0, 0.0, 46.101]], "sites_fractional": [["Ga", 0.0018, 0.5009, 0.6108], ["Ga", 0.162, 0.8408, 0.608], ["Ga", 0.998, 0.0073, 0.6084], ["Ga", 0.1749, 0.3378, 0.6069], ["Ga", 0.339, 0.6675, 0.6065], ["Ga", 0.3332, 0.1688, 0.6087], ["Ga", 0.5018, 0.501, 0.6077], ["Ga", 0.6694, 0.8329, 0.6088], ["Ga", 0.4933, 0.9961, 0.6091], ["Ga", 0.6635, 0.3323, 0.6099], ["Ga", 0.8328, 0.6663, 0.609], ["Ga", 0.8236, 0.1606, 0.6071], ["N", 0.1681, 0.6706, 0.5964], ["N", 0.3313, 0.0023, 0.5946], ["N", 0.1689, 0.1688, 0.5941], ["N", 0.3378, 0.5025, 0.5929], ["N", 0.5041, 0.8353, 0.5945], ["N", 0.5002, 0.3343, 0.5947], ["N", 0.6674, 0.6665, 0.5946], ["N", 0.83, 0.9988, 0.5936], ["N", 0.6591, 0.1659, 0.5948], ["N", 0.8339, 0.4984, 0.5962], ["N", 0.9941, 0.8359, 0.5947], ["N", 0.9996, 0.3319, 0.5964], ["Ga", 0.1665, 0.6671, 0.5528], ["Ga", 0.3334, 0.0006, 0.5523], ["Ga", 0.1672, 0.1666, 0.552], ["Ga", 0.3343, 0.5003, 0.5512], ["Ga", 0.5014, 0.8342, 0.5522], ["Ga", 0.5002, 0.3333, 0.5524], ["Ga", 0.6669, 0.6669, 0.5523], ["Ga", 0.8328, 0.9993, 0.5518], ["Ga", 0.6651, 0.1667, 0.5524], ["Ga", 0.8333, 0.4995, 0.5531], ["Ga", 0.9988, 0.8336, 0.5523], ["Ga", 0.9999, 0.3333, 0.5528], ["N", 0.0, 0.5, 0.5384], ["N", 0.1667, 0.8333, 0.5384], ["N", 0.0, 0.0, 0.5384], ["N", 0.1667, 0.3333, 0.5384], ["N", 0.3333, 0.6667, 0.5384], ["N", 0.3333, 0.1667, 0.5384], ["N", 0.5, 0.5, 0.5384], ["N", 0.6667, 0.8333, 0.5384], ["N", 0.5, 0.0, 0.5384], ["N", 0.6667, 0.3333, 0.5384], ["N", 0.8333, 0.6667, 0.5384], ["N", 0.8333, 0.1667, 0.5384], ["Ga", 0.0, 0.5, 0.4959], ["Ga", 0.1667, 0.8333, 0.4959], ["Ga", 0.0, 0.0, 0.4959], ["Ga", 0.1667, 0.3333, 0.4959], ["Ga", 0.3333, 0.6667, 0.4959], ["Ga", 0.3333, 0.1667, 0.4959], ["Ga", 0.5, 0.5, 0.4959], ["Ga", 0.6667, 0.8333, 0.4959], ["Ga", 0.5, 0.0, 0.4959], ["Ga", 0.6667, 0.3333, 0.4959], ["Ga", 0.8333, 0.6667, 0.4959], ["Ga", 0.8333, 0.1667, 0.4959], ["N", 0.1667, 0.6667, 0.4821], ["N", 0.3333, 1.0, 0.4821], ["N", 0.1667, 0.1667, 0.4821], ["N", 0.3333, 0.5, 0.4821], ["N", 0.5, 0.8333, 0.4821], ["N", 0.5, 0.3333, 0.4821], ["N", 0.6667, 0.6667, 0.4821], ["N", 0.8333, 1.0, 0.4821], ["N", 0.6667, 0.1667, 0.4821], ["N", 0.8333, 0.5, 0.4821], ["N", 0.0, 0.8333, 0.4821], ["N", 1.0, 0.3333, 0.4821], ["Ga", 0.1667, 0.6667, 0.4396], ["Ga", 0.3333, 1.0, 0.4396], ["Ga", 0.1667, 0.1667, 0.4396], ["Ga", 0.3333, 0.5, 0.4396], ["Ga", 0.5, 0.8333, 0.4396], ["Ga", 0.5, 0.3333, 0.4396], ["Ga", 0.6667, 0.6667, 0.4396], ["Ga", 0.8333, 1.0, 0.4396], ["Ga", 0.6667, 0.1667, 0.4396], ["Ga", 0.8333, 0.5, 0.4396], ["Ga", 0.0, 0.8333, 0.4396], ["Ga", 1.0, 0.3333, 0.4396], ["N", 0.0, 0.5, 0.4257], ["N", 0.1667, 0.8333, 0.4257], ["N", 0.0, 0.0, 0.4257], ["N", 0.1667, 0.3333, 0.4257], ["N", 0.3333, 0.6667, 0.4257], ["N", 0.3333, 0.1667, 0.4257], ["N", 0.5, 0.5, 0.4257], ["N", 0.6667, 0.8333, 0.4257], ["N", 0.5, 0.0, 0.4257], ["N", 0.6667, 0.3333, 0.4257], ["N", 0.8333, 0.6667, 0.4257], ["N", 0.8333, 0.1667, 0.4257], ["Ga", 0.0, 0.5, 0.3833], ["Ga", 0.1667, 0.8333, 0.3833], ["Ga", 0.0, 0.0, 0.3833], ["Ga", 0.1667, 0.3333, 0.3833], ["Ga", 0.3333, 0.6667, 0.3833], ["Ga", 0.3333, 0.1667, 0.3833], ["Ga", 0.5, 0.5, 0.3833], ["Ga", 0.6667, 0.8333, 0.3833], ["Ga", 0.5, 0.0, 0.3833], ["Ga", 0.6667, 0.3333, 0.3833], ["Ga", 0.8333, 0.6667, 0.3833], ["Ga", 0.8333, 0.1667, 0.3833], ["N", 0.1667, 0.6667, 0.3694], ["N", 0.3333, 1.0, 0.3694], ["N", 0.1667, 0.1667, 0.3694], ["N", 0.3333, 0.5, 0.3694], ["N", 0.5, 0.8333, 0.3694], ["N", 0.5, 0.3333, 0.3694], ["N", 0.6667, 0.6667, 0.3694], ["N", 0.8333, 1.0, 0.3694], ["N", 0.6667, 0.1667, 0.3694], ["N", 0.8333, 0.5, 0.3694], ["N", 0.0, 0.8333, 0.3694], ["N", 1.0, 0.3333, 0.3694], ["H", 0.3333, 1.0, 0.3473], ["H", 0.1667, 0.1667, 0.3473], ["H", 0.3333, 0.5, 0.3473], ["H", 0.5, 0.8333, 0.3473], ["H", 0.6667, 0.6667, 0.3473], ["H", 0.6667, 0.1667, 0.3473], ["H", 0.8333, 0.5, 0.3473], ["H", 0.0, 0.8333, 0.3473], ["H", 1.0, 0.3333, 0.3473], ["Ga", 0.0055, 0.5039, 0.9999], ["Ga", 0.1673, 0.8353, 0.0028], ["Ga", 0.997, 0.9973, 0.9969], ["Ga", 0.1635, 0.3293, 0.9989], ["Ga", 0.3318, 0.663, 0.001], ["Ga", 0.3338, 0.165, 0.0025], ["Ga", 0.4988, 0.4939, 0.9993], ["Ga", 0.663, 0.8247, 0.9985], ["Ga", 0.5, 0.9965, 0.0016], ["Ga", 0.6641, 0.3263, 0.0008], ["Ga", 0.8307, 0.6587, 0.0007], ["Ga", 0.8358, 0.1702, 0.0004], ["N", 0.1681, 0.6682, 0.015], ["N", 0.3351, 0.9991, 0.0152], ["N", 0.1635, 0.162, 0.0133], ["N", 0.3329, 0.4955, 0.013], ["N", 0.4997, 0.8295, 0.0137], ["N", 0.5004, 0.3316, 0.0148], ["N", 0.665, 0.6613, 0.0136], ["N", 0.8303, 0.9969, 0.0122], ["N", 0.6662, 0.163, 0.0147], ["N", 0.8337, 0.4938, 0.0136], ["N", 0.9958, 0.8301, 0.013], ["N", 0.0021, 0.3361, 0.0141], ["Ga", 0.1668, 0.6664, 0.057], ["Ga", 0.334, 0.0001, 0.0572], ["Ga", 0.1654, 0.1658, 0.0559], ["Ga", 0.3333, 0.4988, 0.0559], ["Ga", 0.5005, 0.8328, 0.0563], ["Ga", 0.5004, 0.3338, 0.0568], ["Ga", 0.6662, 0.6661, 0.0561], ["Ga", 0.8331, 0.9993, 0.0553], ["Ga", 0.667, 0.1665, 0.0567], ["Ga", 0.8338, 0.4991, 0.0563], ["Ga", 0.999, 0.8336, 0.056], ["Ga", 0.0006, 0.334, 0.0563], ["N", 0.0, 0.5, 0.0702], ["N", 0.1667, 0.8333, 0.0702], ["N", 0.0, 0.0, 0.0702], ["N", 0.1667, 0.3333, 0.0702], ["N", 0.3333, 0.6667, 0.0702], ["N", 0.3333, 0.1667, 0.0702], ["N", 0.5, 0.5, 0.0702], ["N", 0.6667, 0.8333, 0.0702], ["N", 0.5, 0.0, 0.0702], ["N", 0.6667, 0.3333, 0.0702], ["N", 0.8333, 0.6667, 0.0702], ["N", 0.8333, 0.1667, 0.0702], ["Ga", 0.0, 0.5, 0.1127], ["Ga", 0.1667, 0.8333, 0.1127], ["Ga", 0.0, 0.0, 0.1127], ["Ga", 0.1667, 0.3333, 0.1127], ["Ga", 0.3333, 0.6667, 0.1127], ["Ga", 0.3333, 0.1667, 0.1127], ["Ga", 0.5, 0.5, 0.1127], ["Ga", 0.6667, 0.8333, 0.1127], ["Ga", 0.5, 0.0, 0.1127], ["Ga", 0.6667, 0.3333, 0.1127], ["Ga", 0.8333, 0.6667, 0.1127], ["Ga", 0.8333, 0.1667, 0.1127], ["N", 0.1667, 0.6667, 0.1266], ["N", 0.3333, 1.0, 0.1266], ["N", 0.1667, 0.1667, 0.1266], ["N", 0.3333, 0.5, 0.1266], ["N", 0.5, 0.8333, 0.1266], ["N", 0.5, 0.3333, 0.1266], ["N", 0.6667, 0.6667, 0.1266], ["N", 0.8333, 1.0, 0.1266], ["N", 0.6667, 0.1667, 0.1266], ["N", 0.8333, 0.5, 0.1266], ["N", 0.0, 0.8333, 0.1266], ["N", 1.0, 0.3333, 0.1266], ["Ga", 0.1667, 0.6667, 0.169], ["Ga", 0.3333, 1.0, 0.169], ["Ga", 0.1667, 0.1667, 0.169], ["Ga", 0.3333, 0.5, 0.169], ["Ga", 0.5, 0.8333, 0.169], ["Ga", 0.5, 0.3333, 0.169], ["Ga", 0.6667, 0.6667, 0.169], ["Ga", 0.8333, 1.0, 0.169], ["Ga", 0.6667, 0.1667, 0.169], ["Ga", 0.8333, 0.5, 0.169], ["Ga", 0.0, 0.8333, 0.169], ["Ga", 1.0, 0.3333, 0.169], ["N", 0.0, 0.5, 0.1829], ["N", 0.1667, 0.8333, 0.1829], ["N", 0.0, 0.0, 0.1829], ["N", 0.1667, 0.3333, 0.1829], ["N", 0.3333, 0.6667, 0.1829], ["N", 0.3333, 0.1667, 0.1829], ["N", 0.5, 0.5, 0.1829], ["N", 0.6667, 0.8333, 0.1829], ["N", 0.5, 0.0, 0.1829], ["N", 0.6667, 0.3333, 0.1829], ["N", 0.8333, 0.6667, 0.1829], ["N", 0.8333, 0.1667, 0.1829], ["Ga", 0.0, 0.5, 0.2253], ["Ga", 0.1667, 0.8333, 0.2253], ["Ga", 0.0, 0.0, 0.2253], ["Ga", 0.1667, 0.3333, 0.2253], ["Ga", 0.3333, 0.6667, 0.2253], ["Ga", 0.3333, 0.1667, 0.2253], ["Ga", 0.5, 0.5, 0.2253], ["Ga", 0.6667, 0.8333, 0.2253], ["Ga", 0.5, 0.0, 0.2253], ["Ga", 0.6667, 0.3333, 0.2253], ["Ga", 0.8333, 0.6667, 0.2253], ["Ga", 0.8333, 0.1667, 0.2253], ["N", 0.1667, 0.6667, 0.2392], ["N", 0.3333, 1.0, 0.2392], ["N", 0.1667, 0.1667, 0.2392], ["N", 0.3333, 0.5, 0.2392], ["N", 0.5, 0.8333, 0.2392], ["N", 0.5, 0.3333, 0.2392], ["N", 0.6667, 0.6667, 0.2392], ["N", 0.8333, 1.0, 0.2392], ["N", 0.6667, 0.1667, 0.2392], ["N", 0.8333, 0.5, 0.2392], ["N", 0.0, 0.8333, 0.2392], ["N", 1.0, 0.3333, 0.2392], ["H", 0.3333, 1.0, 0.2614], ["H", 0.1667, 0.1667, 0.2614], ["H", 0.3333, 0.5, 0.2614], ["H", 0.5, 0.8333, 0.2614], ["H", 0.6667, 0.6667, 0.2614], ["H", 0.6667, 0.1667, 0.2614], ["H", 0.8333, 0.5, 0.2614], ["H", 0.0, 0.8333, 0.2614], ["H", 1.0, 0.3333, 0.2614], ["O", 0.5884, 0.7752, 0.8176], ["O", 0.4375, 0.3238, 0.7608], ["Ta", 0.3525, 0.5129, 0.6735], ["O", 0.3333, 0.8946, 0.7682], ["Ta", 0.3952, 0.0202, 0.7335], ["O", 0.6797, 0.4568, 0.8558], ["O", 0.348, 0.1576, 0.9623], ["O", 0.0721, 0.4488, 0.8774], ["O", 0.3908, 0.8835, 0.7095], ["O", 0.248, 0.0063, 0.8116], ["O", 0.3275, 0.0164, 0.912], ["La", 0.8337, 0.2619, 0.7496], ["O", 0.0107, 0.5041, 0.6513], ["O", 0.8384, 0.197, 0.9609], ["Ta", 0.7764, 0.0896, 0.8634], ["O", 0.0034, 0.0544, 0.6467], ["O", 0.7753, 0.4412, 0.7409], ["Ta", 0.6634, 0.4771, 0.9369], ["O", 0.8148, 0.6551, 0.6495], ["La", 0.3878, 0.257, 0.8183], ["O", 0.51, 0.3063, 0.9125], ["O", 0.3549, 0.653, 0.6465], ["La", 0.1906, 0.6106, 0.7447], ["O", 0.8302, 0.7872, 0.7019], ["O", 0.0606, 0.1503, 0.7035], ["O", 0.217, 0.373, 0.6464], ["La", 0.9992, 0.2591, 0.6704], ["O", 0.1249, 0.7763, 0.8434], ["O", 0.4812, 0.1785, 0.7028], ["La", 0.4577, 0.6246, 0.9246], ["O", 0.359, 0.3607, 0.6956], ["La", 0.2002, 0.2433, 0.7416], ["Ta", 0.1932, 0.7153, 0.9397], ["La", 0.9482, 0.5679, 0.8679], ["O", 0.807, 0.084, 0.7832], ["O", 0.894, 0.0575, 0.8387], ["La", 0.5641, 0.9505, 0.7925], ["O", 0.6639, 0.6154, 0.9124], ["Ta", 0.2273, 0.4295, 0.8657], ["O", 0.8179, 0.2501, 0.7013], ["Ta", 0.4713, 0.1295, 0.9367], ["O", 0.471, 0.4967, 0.8135], ["Ta", 0.6874, 0.6777, 0.6751], ["O", 0.2536, 0.4107, 0.9071], ["O", 0.2073, 0.4847, 0.8249], ["La", 0.6252, 0.9851, 0.6771], ["O", 0.6024, 0.1284, 0.9064], ["O", 0.1426, 0.8567, 0.6476], ["O", 0.2271, 0.0256, 0.7302], ["Ta", 0.6299, 0.2984, 0.8783], ["La", 0.1992, 0.1812, 0.929], ["La", 0.0687, 0.9742, 0.8533], ["O", 0.5746, 0.1103, 0.7525], ["O", 0.6823, 0.8198, 0.6496], ["La", 0.9337, 0.7601, 0.7492], ["O", 0.6358, 0.3098, 0.9607], ["O", 0.075, 0.3769, 0.7501], ["O", 0.3187, 0.6626, 0.9609], ["Ta", 0.947, 0.037, 0.7924], ["O", 0.5085, 0.0093, 0.9606], ["O", 0.5062, 0.4788, 0.9586], ["La", 0.2241, 0.736, 0.6708], ["O", 0.0578, 0.0049, 0.8992], ["O", 0.4028, 0.5972, 0.8633], ["O", 0.4602, 0.9528, 0.6481], ["Ta", 0.3956, 0.6168, 0.8143], ["O", 0.9943, 0.9906, 0.957], ["La", 0.7129, 0.6693, 0.8309], ["O", 0.9219, 0.8655, 0.8073], ["O", 0.641, 0.4945, 0.6938], ["O", 0.6415, 0.3296, 0.6509], ["O", 0.3754, 0.6499, 0.7755], ["La", 0.0001, 0.3563, 0.9282], ["O", 0.7814, 0.2751, 0.8633], ["O", 0.0586, 0.691, 0.9108], ["O", 0.7811, 0.4405, 0.9089], ["La", 0.9159, 0.804, 0.9229], ["O", 0.7865, 0.1328, 0.6462], ["La", 0.7073, 0.0047, 0.9344], ["O", 0.5184, 0.6658, 0.6927], ["O", 0.6428, 0.3481, 0.7985], ["O", 0.8096, 0.6171, 0.9606], ["O", 0.0467, 0.6758, 0.7129], ["O", 0.8848, 0.1497, 0.8989], ["Ta", 0.21, 0.824, 0.8065], ["O", 0.1848, 0.8481, 0.9621], ["O", 0.0684, 0.6954, 0.7814], ["O", 0.3377, 0.759, 0.9107], ["Ta", 0.633, 0.4301, 0.7657], ["O", 0.2309, 0.2647, 0.8554], ["O", 0.1434, 0.3145, 0.9596], ["Ta", 0.4857, 0.3075, 0.6754], ["O", 0.3471, 0.1879, 0.6492], ["O", 0.9653, 0.988, 0.7548], ["La", 0.0678, 0.9665, 0.6819], ["O", 0.3555, 0.795, 0.8219], ["O", 0.6148, 0.0387, 0.8382], ["La", 0.423, 0.9229, 0.8732], ["O", 0.6423, 0.8007, 0.9584], ["O", 0.7185, 0.6208, 0.7747], ["O", 0.131, 0.1771, 0.7954], ["O", 0.4675, 0.1702, 0.858], ["O", 0.6488, 0.9239, 0.8841], ["O", 0.8861, 0.7543, 0.8678], ["La", 0.842, 0.475, 0.6858], ["O", 0.044, 0.5458, 0.9595], ["O", 0.2207, 0.5262, 0.6975], ["O", 0.5093, 0.5023, 0.6488]]}, "structure_after_r2scan": {"lattice_angstrom": [[9.567, 5.524, 0.0], [-9.567, 5.524, 0.0], [0.0, 0.0, 46.101]], "sites_fractional": [["Ga", 0.0032, 0.5021, 0.6111], ["Ga", 0.1613, 0.8411, 0.6084], ["Ga", 0.9986, 0.008, 0.6088], ["Ga", 0.1749, 0.3374, 0.6071], ["Ga", 0.3393, 0.6669, 0.6064], ["Ga", 0.3337, 0.1689, 0.6088], ["Ga", 0.5023, 0.5007, 0.6075], ["Ga", 0.6695, 0.8332, 0.609], ["Ga", 0.4916, 0.994, 0.6085], ["Ga", 0.6639, 0.3303, 0.6102], ["Ga", 0.8315, 0.6652, 0.609], ["Ga", 0.8254, 0.1621, 0.6073], ["N", 0.1692, 0.6718, 0.5963], ["N", 0.3301, 0.002, 0.5943], ["N", 0.1695, 0.1692, 0.5941], ["N", 0.3381, 0.5018, 0.5928], ["N", 0.5042, 0.8345, 0.5943], ["N", 0.5017, 0.3342, 0.5948], ["N", 0.6672, 0.6662, 0.5943], ["N", 0.8306, 0.9997, 0.5939], ["N", 0.6591, 0.1643, 0.5947], ["N", 0.8338, 0.4974, 0.5962], ["N", 0.9936, 0.8359, 0.5949], ["N", 0.0011, 0.3332, 0.5962], ["Ga", 0.1666, 0.6674, 0.553], ["Ga", 0.3331, 0.0005, 0.5523], ["Ga", 0.1672, 0.1666, 0.5522], ["Ga", 0.3343, 0.5001, 0.5513], ["Ga", 0.5016, 0.8342, 0.5522], ["Ga", 0.5005, 0.3333, 0.5525], ["Ga", 0.6669, 0.6669, 0.5523], ["Ga", 0.8329, 0.9994, 0.5521], ["Ga", 0.6651, 0.1666, 0.5525], ["Ga", 0.8332, 0.4993, 0.5532], ["Ga", 0.9987, 0.8338, 0.5526], ["Ga", 0.0001, 0.3336, 0.553], ["N", 0.0, 0.5, 0.5384], ["N", 0.1667, 0.8333, 0.5384], ["N", 0.0, 0.0, 0.5384], ["N", 0.1667, 0.3333, 0.5384], ["N", 0.3333, 0.6667, 0.5384], ["N", 0.3333, 0.1667, 0.5384], ["N", 0.5, 0.5, 0.5384], ["N", 0.6667, 0.8333, 0.5384], ["N", 0.5, 0.0, 0.5384], ["N", 0.6667, 0.3333, 0.5384], ["N", 0.8333, 0.6667, 0.5384], ["N", 0.8333, 0.1667, 0.5384], ["Ga", 0.0, 0.5, 0.4959], ["Ga", 0.1667, 0.8333, 0.4959], ["Ga", 0.0, 0.0, 0.4959], ["Ga", 0.1667, 0.3333, 0.4959], ["Ga", 0.3333, 0.6667, 0.4959], ["Ga", 0.3333, 0.1667, 0.4959], ["Ga", 0.5, 0.5, 0.4959], ["Ga", 0.6667, 0.8333, 0.4959], ["Ga", 0.5, 0.0, 0.4959], ["Ga", 0.6667, 0.3333, 0.4959], ["Ga", 0.8333, 0.6667, 0.4959], ["Ga", 0.8333, 0.1667, 0.4959], ["N", 0.1667, 0.6667, 0.4821], ["N", 0.3333, 1.0, 0.4821], ["N", 0.1667, 0.1667, 0.4821], ["N", 0.3333, 0.5, 0.4821], ["N", 0.5, 0.8333, 0.4821], ["N", 0.5, 0.3333, 0.4821], ["N", 0.6667, 0.6667, 0.4821], ["N", 0.8333, 1.0, 0.4821], ["N", 0.6667, 0.1667, 0.4821], ["N", 0.8333, 0.5, 0.4821], ["N", 0.0, 0.8333, 0.4821], ["N", 1.0, 0.3333, 0.4821], ["Ga", 0.1667, 0.6667, 0.4396], ["Ga", 0.3333, 1.0, 0.4396], ["Ga", 0.1667, 0.1667, 0.4396], ["Ga", 0.3333, 0.5, 0.4396], ["Ga", 0.5, 0.8333, 0.4396], ["Ga", 0.5, 0.3333, 0.4396], ["Ga", 0.6667, 0.6667, 0.4396], ["Ga", 0.8333, 1.0, 0.4396], ["Ga", 0.6667, 0.1667, 0.4396], ["Ga", 0.8333, 0.5, 0.4396], ["Ga", 0.0, 0.8333, 0.4396], ["Ga", 1.0, 0.3333, 0.4396], ["N", 0.0, 0.5, 0.4257], ["N", 0.1667, 0.8333, 0.4257], ["N", 0.0, 0.0, 0.4257], ["N", 0.1667, 0.3333, 0.4257], ["N", 0.3333, 0.6667, 0.4257], ["N", 0.3333, 0.1667, 0.4257], ["N", 0.5, 0.5, 0.4257], ["N", 0.6667, 0.8333, 0.4257], ["N", 0.5, 0.0, 0.4257], ["N", 0.6667, 0.3333, 0.4257], ["N", 0.8333, 0.6667, 0.4257], ["N", 0.8333, 0.1667, 0.4257], ["Ga", 0.0, 0.5, 0.3833], ["Ga", 0.1667, 0.8333, 0.3833], ["Ga", 0.0, 0.0, 0.3833], ["Ga", 0.1667, 0.3333, 0.3833], ["Ga", 0.3333, 0.6667, 0.3833], ["Ga", 0.3333, 0.1667, 0.3833], ["Ga", 0.5, 0.5, 0.3833], ["Ga", 0.6667, 0.8333, 0.3833], ["Ga", 0.5, 0.0, 0.3833], ["Ga", 0.6667, 0.3333, 0.3833], ["Ga", 0.8333, 0.6667, 0.3833], ["Ga", 0.8333, 0.1667, 0.3833], ["N", 0.1667, 0.6667, 0.3694], ["N", 0.3333, 1.0, 0.3694], ["N", 0.1667, 0.1667, 0.3694], ["N", 0.3333, 0.5, 0.3694], ["N", 0.5, 0.8333, 0.3694], ["N", 0.5, 0.3333, 0.3694], ["N", 0.6667, 0.6667, 0.3694], ["N", 0.8333, 1.0, 0.3694], ["N", 0.6667, 0.1667, 0.3694], ["N", 0.8333, 0.5, 0.3694], ["N", 0.0, 0.8333, 0.3694], ["N", 1.0, 0.3333, 0.3694], ["H", 0.3333, 1.0, 0.3473], ["H", 0.1667, 0.1667, 0.3473], ["H", 0.3333, 0.5, 0.3473], ["H", 0.5, 0.8333, 0.3473], ["H", 0.6667, 0.6667, 0.3473], ["H", 0.6667, 0.1667, 0.3473], ["H", 0.8333, 0.5, 0.3473], ["H", 0.0, 0.8333, 0.3473], ["H", 1.0, 0.3333, 0.3473], ["Ga", 0.0065, 0.5063, 0.9999], ["Ga", 0.1681, 0.8373, 0.0028], ["Ga", 0.9977, 0.9996, 0.997], ["Ga", 0.1639, 0.3312, 0.9989], ["Ga", 0.3324, 0.6651, 0.0009], ["Ga", 0.3345, 0.1673, 0.0023], ["Ga", 0.4992, 0.4963, 0.9992], ["Ga", 0.6642, 0.8278, 0.9981], ["Ga", 0.5007, 0.9991, 0.0014], ["Ga", 0.6647, 0.3286, 0.0007], ["Ga", 0.831, 0.6607, 0.0007], ["Ga", 0.8366, 0.1729, 0.0002], ["N", 0.1691, 0.6704, 0.0151], ["N", 0.336, 0.0013, 0.0152], ["N", 0.1644, 0.1641, 0.0134], ["N", 0.3334, 0.4977, 0.0131], ["N", 0.5005, 0.8319, 0.0137], ["N", 0.5012, 0.334, 0.0148], ["N", 0.6656, 0.6639, 0.0135], ["N", 0.8312, 0.9996, 0.0123], ["N", 0.6668, 0.1653, 0.0146], ["N", 0.8345, 0.4958, 0.0136], ["N", 0.9965, 0.8318, 0.0131], ["N", 0.0028, 0.3386, 0.0141], ["Ga", 0.1669, 0.6667, 0.0569], ["Ga", 0.3342, 0.0004, 0.0571], ["Ga", 0.1655, 0.1661, 0.0558], ["Ga", 0.3333, 0.4991, 0.0558], ["Ga", 0.5005, 0.8332, 0.0561], ["Ga", 0.5005, 0.3341, 0.0567], ["Ga", 0.6661, 0.6664, 0.0559], ["Ga", 0.833, 0.9997, 0.0552], ["Ga", 0.667, 0.1667, 0.0566], ["Ga", 0.8338, 0.4992, 0.0562], ["Ga", 0.9989, 0.8337, 0.056], ["Ga", 0.0006, 0.3343, 0.0562], ["N", 0.0, 0.5, 0.0702], ["N", 0.1667, 0.8333, 0.0702], ["N", 0.0, 0.0, 0.0702], ["N", 0.1667, 0.3333, 0.0702], ["N", 0.3333, 0.6667, 0.0702], ["N", 0.3333, 0.1667, 0.0702], ["N", 0.5, 0.5, 0.0702], ["N", 0.6667, 0.8333, 0.0702], ["N", 0.5, 0.0, 0.0702], ["N", 0.6667, 0.3333, 0.0702], ["N", 0.8333, 0.6667, 0.0702], ["N", 0.8333, 0.1667, 0.0702], ["Ga", 0.0, 0.5, 0.1127], ["Ga", 0.1667, 0.8333, 0.1127], ["Ga", 0.0, 0.0, 0.1127], ["Ga", 0.1667, 0.3333, 0.1127], ["Ga", 0.3333, 0.6667, 0.1127], ["Ga", 0.3333, 0.1667, 0.1127], ["Ga", 0.5, 0.5, 0.1127], ["Ga", 0.6667, 0.8333, 0.1127], ["Ga", 0.5, 0.0, 0.1127], ["Ga", 0.6667, 0.3333, 0.1127], ["Ga", 0.8333, 0.6667, 0.1127], ["Ga", 0.8333, 0.1667, 0.1127], ["N", 0.1667, 0.6667, 0.1266], ["N", 0.3333, 1.0, 0.1266], ["N", 0.1667, 0.1667, 0.1266], ["N", 0.3333, 0.5, 0.1266], ["N", 0.5, 0.8333, 0.1266], ["N", 0.5, 0.3333, 0.1266], ["N", 0.6667, 0.6667, 0.1266], ["N", 0.8333, 1.0, 0.1266], ["N", 0.6667, 0.1667, 0.1266], ["N", 0.8333, 0.5, 0.1266], ["N", 0.0, 0.8333, 0.1266], ["N", 1.0, 0.3333, 0.1266], ["Ga", 0.1667, 0.6667, 0.169], ["Ga", 0.3333, 1.0, 0.169], ["Ga", 0.1667, 0.1667, 0.169], ["Ga", 0.3333, 0.5, 0.169], ["Ga", 0.5, 0.8333, 0.169], ["Ga", 0.5, 0.3333, 0.169], ["Ga", 0.6667, 0.6667, 0.169], ["Ga", 0.8333, 1.0, 0.169], ["Ga", 0.6667, 0.1667, 0.169], ["Ga", 0.8333, 0.5, 0.169], ["Ga", 0.0, 0.8333, 0.169], ["Ga", 1.0, 0.3333, 0.169], ["N", 0.0, 0.5, 0.1829], ["N", 0.1667, 0.8333, 0.1829], ["N", 0.0, 0.0, 0.1829], ["N", 0.1667, 0.3333, 0.1829], ["N", 0.3333, 0.6667, 0.1829], ["N", 0.3333, 0.1667, 0.1829], ["N", 0.5, 0.5, 0.1829], ["N", 0.6667, 0.8333, 0.1829], ["N", 0.5, 0.0, 0.1829], ["N", 0.6667, 0.3333, 0.1829], ["N", 0.8333, 0.6667, 0.1829], ["N", 0.8333, 0.1667, 0.1829], ["Ga", 0.0, 0.5, 0.2253], ["Ga", 0.1667, 0.8333, 0.2253], ["Ga", 0.0, 0.0, 0.2253], ["Ga", 0.1667, 0.3333, 0.2253], ["Ga", 0.3333, 0.6667, 0.2253], ["Ga", 0.3333, 0.1667, 0.2253], ["Ga", 0.5, 0.5, 0.2253], ["Ga", 0.6667, 0.8333, 0.2253], ["Ga", 0.5, 0.0, 0.2253], ["Ga", 0.6667, 0.3333, 0.2253], ["Ga", 0.8333, 0.6667, 0.2253], ["Ga", 0.8333, 0.1667, 0.2253], ["N", 0.1667, 0.6667, 0.2392], ["N", 0.3333, 1.0, 0.2392], ["N", 0.1667, 0.1667, 0.2392], ["N", 0.3333, 0.5, 0.2392], ["N", 0.5, 0.8333, 0.2392], ["N", 0.5, 0.3333, 0.2392], ["N", 0.6667, 0.6667, 0.2392], ["N", 0.8333, 1.0, 0.2392], ["N", 0.6667, 0.1667, 0.2392], ["N", 0.8333, 0.5, 0.2392], ["N", 0.0, 0.8333, 0.2392], ["N", 1.0, 0.3333, 0.2392], ["H", 0.3333, 1.0, 0.2614], ["H", 0.1667, 0.1667, 0.2614], ["H", 0.3333, 0.5, 0.2614], ["H", 0.5, 0.8333, 0.2614], ["H", 0.6667, 0.6667, 0.2614], ["H", 0.6667, 0.1667, 0.2614], ["H", 0.8333, 0.5, 0.2614], ["H", 0.0, 0.8333, 0.2614], ["H", 1.0, 0.3333, 0.2614], ["O", 0.5892, 0.783, 0.8204], ["O", 0.4368, 0.327, 0.7611], ["Ta", 0.3544, 0.5159, 0.6735], ["O", 0.3389, 0.9114, 0.7699], ["Ta", 0.3969, 0.0307, 0.7356], ["O", 0.6766, 0.462, 0.8557], ["O", 0.3468, 0.1616, 0.9624], ["O", 0.071, 0.454, 0.8775], ["O", 0.3926, 0.8971, 0.7109], ["O", 0.25, 0.0148, 0.8136], ["O", 0.3266, 0.0187, 0.9124], ["La", 0.8423, 0.2858, 0.7521], ["O", 0.0173, 0.5099, 0.6512], ["O", 0.8391, 0.2016, 0.9609], ["Ta", 0.7782, 0.098, 0.8627], ["O", 0.0076, 0.0589, 0.6469], ["O", 0.7854, 0.4686, 0.7422], ["Ta", 0.6619, 0.482, 0.937], ["O", 0.8122, 0.6461, 0.649], ["La", 0.3911, 0.2648, 0.8186], ["O", 0.5082, 0.3114, 0.9127], ["O", 0.36, 0.655, 0.6462], ["La", 0.2028, 0.6268, 0.7447], ["O", 0.8381, 0.7793, 0.7015], ["O", 0.0583, 0.1553, 0.7045], ["O", 0.2166, 0.375, 0.6464], ["La", 0.0035, 0.268, 0.6713], ["O", 0.1253, 0.782, 0.8444], ["O", 0.4861, 0.1847, 0.7023], ["La", 0.4582, 0.6311, 0.9239], ["O", 0.3563, 0.3596, 0.6953], ["La", 0.2011, 0.2504, 0.7421], ["Ta", 0.1956, 0.7207, 0.9398], ["La", 0.9481, 0.5731, 0.8681], ["O", 0.8126, 0.0903, 0.7811], ["O", 0.8965, 0.067, 0.8381], ["La", 0.5694, 0.9533, 0.7919], ["O", 0.6644, 0.6214, 0.9126], ["Ta", 0.2268, 0.4359, 0.8658], ["O", 0.8305, 0.2825, 0.7026], ["Ta", 0.4714, 0.1342, 0.9367], ["O", 0.4701, 0.5043, 0.813], ["Ta", 0.6902, 0.6829, 0.6747], ["O", 0.2528, 0.4182, 0.9074], ["O", 0.2085, 0.4952, 0.8253], ["La", 0.6216, 0.0853, 0.6786], ["O", 0.6025, 0.1356, 0.9064], ["O", 0.1414, 0.856, 0.648], ["O", 0.2339, 0.0425, 0.7299], ["Ta", 0.6301, 0.3053, 0.8785], ["La", 0.2006, 0.188, 0.9288], ["La", 0.068, 0.9804, 0.8534], ["O", 0.5847, 0.1208, 0.751], ["O", 0.6891, 0.8137, 0.6485], ["La", 0.9332, 0.7594, 0.7503], ["O", 0.6354, 0.3145, 0.9607], ["O", 0.0813, 0.3941, 0.7511], ["O", 0.3197, 0.6659, 0.961], ["Ta", 0.9505, 0.0419, 0.7918], ["O", 0.5092, 0.0141, 0.9606], ["O", 0.5055, 0.484, 0.9587], ["La", 0.2427, 0.7519, 0.6706], ["O", 0.0586, 0.0111, 0.8996], ["O", 0.4033, 0.6032, 0.8638], ["O", 0.4543, 0.9571, 0.6474], ["Ta", 0.3981, 0.6263, 0.8152], ["O", 0.9945, 0.9939, 0.9573], ["La", 0.7144, 0.6769, 0.8318], ["O", 0.923, 0.8705, 0.8077], ["O", 0.6422, 0.4919, 0.6929], ["O", 0.6391, 0.3124, 0.6514], ["O", 0.39, 0.6748, 0.7767], ["La", 0.001, 0.3626, 0.928], ["O", 0.7809, 0.2825, 0.8631], ["O", 0.058, 0.6917, 0.9113], ["O", 0.7793, 0.4457, 0.909], ["La", 0.919, 0.8093, 0.9233], ["O", 0.7953, 0.1497, 0.6464], ["La", 0.7087, 0.0115, 0.9337], ["O", 0.5208, 0.6566, 0.6935], ["O", 0.6481, 0.3606, 0.7978], ["O", 0.8092, 0.6199, 0.9608], ["O", 0.062, 0.6909, 0.7137], ["O", 0.8867, 0.1581, 0.8984], ["Ta", 0.2129, 0.8325, 0.8079], ["O", 0.1847, 0.8515, 0.9623], ["O", 0.0765, 0.7028, 0.7819], ["O", 0.34, 0.7658, 0.9107], ["Ta", 0.6328, 0.4434, 0.7656], ["O", 0.232, 0.2722, 0.8555], ["O", 0.1429, 0.3173, 0.9598], ["Ta", 0.4873, 0.3156, 0.675], ["O", 0.3488, 0.1906, 0.6489], ["O", 0.9708, 0.9886, 0.7548], ["La", 0.0726, 0.9747, 0.6826], ["O", 0.3584, 0.8054, 0.8231], ["O", 0.6188, 0.0485, 0.8371], ["La", 0.4249, 0.9319, 0.8728], ["O", 0.6456, 0.8083, 0.9582], ["O", 0.7141, 0.632, 0.7757], ["O", 0.1338, 0.1836, 0.7952], ["O", 0.4673, 0.1755, 0.8585], ["O", 0.6499, 0.9328, 0.8837], ["O", 0.887, 0.76, 0.8685], ["La", 0.862, 0.5072, 0.6861], ["O", 0.0465, 0.55, 0.9598], ["O", 0.2263, 0.5334, 0.6976], ["O", 0.5097, 0.4993, 0.6485]]}, "definitions": "The barrier for holes is the channel's valence edge less the insulator's, and that for electrons is the insulator's conduction edge less the channel's. By our own rule, the glass's valence edge passes over one filled level for every 20 anions, which in oxides usually puts it 0.2 to 0.7 eV under the highest, and with nitrogen can put it further. Its conduction edge passes over up to as many empty levels that are spread over fewer than ten atoms.", "run_times": ["r²SCAN and HSE06 on the channel's crystal (4 atoms): 11 s on 16 vCPUs (Intel Xeon).", "melt, quench and vibrations of the glass with PET-MAD, 6 runs (93 atoms): 707 to 1,874 s each on 4 vCPUs (AMD EPYC, Intel Xeon).", "r²SCAN relaxation of the glass in the DFT code, 6 runs (93 atoms): 169 to 746 s each on 16 vCPUs (AMD EPYC, Intel Xeon).", "levels of the glass in the DFT code, once with HSE06 and twice with dielectric-dependent PBE0, 6 runs (93 atoms): 213 to 417 s each on 16 vCPUs (AMD EPYC, Intel Xeon).", "melt and quench of the insulator on the channel with PET-MAD, 10 runs (276 atoms): 1,162 to 3,783 s each on 16 vCPUs (AMD EPYC, Intel Xeon).", "r²SCAN relaxation of the stack in the DFT code, 10 runs (366 atoms): 455 to 1,833 s each on 16 vCPUs (AMD EPYC, Intel Xeon)."]}